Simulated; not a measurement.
{"formula": "C10H16Ga2", "space_group": "P2_1/c", "property": "band gap", "method": {"name": "HSE06, without phonons or spin–orbit coupling, but for the values that name the coupling", "program": "dft", "known_error": "In our tests on crystals of molecules or rare-gas atoms, HSE06's gap was 2 to 4.6 eV narrower than our G₀W₀'s and 3.8 narrower than one measured band gap, though 0.3 above one edge of absorption."}, "notes": ["HSE06's band edges were sought on its k-mesh, at points where the ground state's bands lie at or near their edges, and where its own levels pointed to a narrower gap. So a place that symmetry doesn't fix is usually taken from those bands, and is only rough.", "Coordinates of k are in the reciprocal axes of the conventional cell."], "values": {"band_gap_eV": 4.43, "gap_type": "indirect", "valence_top_at": "near k = (0.5, 0, −0.17)", "conduction_bottom_at": "Γ", "least_direct_gap_eV": 4.5, "least_direct_gap_at": "Γ", "band_gap_with_spin_orbit_eV": 4.43}, "structure": {"cell": {"a": 5.606, "b": 14.624, "c": 7.464, "beta": 124.2}, "sites": [["Ga", "4e", 0.0536, 0.1364, 0.0996], ["C", "4e", 0.0433, 0.7355, 0.6108], ["C", "4e", 0.2181, 0.0241, 0.8411], ["C", "4e", 0.2657, 0.5557, 0.4616], ["C", "4e", 0.4331, 0.1185, 0.3681], ["C", "4e", 0.4474, 0.0782, 0.8793], ["H", "4e", -0.0013, 0.0435, 0.7123], ["H", "4e", 0.0604, 0.2003, 0.4706], ["H", "4e", 0.0344, 0.215, 0.7898], ["H", "4e", 0.2752, 0.7471, 0.717], ["H", "4e", 0.4184, 0.0738, 0.4788], ["H", "4e", 0.4015, 0.1395, 0.7826], ["H", "4e", 0.4176, 0.5879, 0.1648], ["H", "4e", 0.4768, 0.6838, 0.0511]], "relaxed_in": "r²SCAN+rVV10", "starting_structure": "a measured one from the Crystallography Open Database"}, "ground_state": {"method": "r²SCAN+rVV10", "program": "dft", "energy_above_hull_meV_per_atom": 149, "band_gap_eV": 3.59, "magnetic_order": "none"}, "notes_on_the_results": {"notes": ["Spin–orbit coupling doesn't change the gap in r²SCAN on this structure, and so is taken not to change HSE06's.", "The remaining notes are on the crystal's structure and ground state.", "Its volume ends 8% smaller than in the measured structure from which it began. The calculation leaves out thermal and zero-point expansion."]}, "run_times": {"this_property": ["HSE06 single point with band energies (56 atoms, 12 k-points, bands at 7 k-points): 25 s on 16 vCPUs (AMD EPYC).", "r²SCAN single point, 2 runs (56 atoms): 5 s (18 k-points) and 13 s (80 k-points) on 16 vCPUs (AMD EPYC).", "r²SCAN single point with band energies, 3 runs (56 atoms, 18 k-points): from 7 s (bands at 15 k-points) to 17 s (bands at 60 k-points) on 16 vCPUs (AMD EPYC), summing to 36 s.", "r²SCAN+SOC single point with band energies (56 atoms, 18 k-points, with a search for the band edges over many further k-points): 25 s on 16 vCPUs (AMD EPYC).", "Together these used 28 vCPU-minutes.", "Of these, the runs added for a study of the band edges with spin–orbit coupling (methods run: r²SCAN, r²SCAN+SOC) used 21 vCPU-minutes.", "A calculation may also rest on runs that weren't added for it."]}}